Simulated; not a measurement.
{"material": "amorphous La₃₆Ge₉Te₅₅ oxide", "nominal_atomic_percent": {"Ge": 3.19, "La": 12.77, "O": 64.54, "Te": 19.5}, "how_its_cells_were_made": "The learned potential PET-MAD-S 1.6 cooled 6 melts of about 100 atoms (starting temperature 3300 to 3900 K) at 72 to 86 K/ps, with its pressure corrected to DFT's, to 45% of their starting temperature, and then to 300 K in a few ps. VASP, in r²SCAN+rVV10 without spin, then relaxed each glass's atoms and volume at 0 K. Springs kept the hot anions from pairing. So fast a quench leaves more disorder than a real glass has, and the composition may really crystallise or unmix.", "cell": "Number 5 of 6. One cell's values scatter about the glass's.", "atoms_in_the_cell": {"Ge": 3, "La": 14, "O": 67, "Te": 20}, "structure": {"method": "A learned potential's quench, last relaxed in r²SCAN+rVV10 by our DFT code.", "cubic_cell_side_angstrom": 12.028, "positions_angstrom": {"Ge": [[1.65, 2.63, 2.84], [8.27, 8.4, 2.36], [6.58, 5.89, 6.02]], "La": [[2.1, 10.95, 3.28], [4.59, 7.87, 3.22], [4.28, 3.67, 5.44], [10.0, 11.08, 2.71], [6.52, 3.0, 8.66], [7.49, 5.32, 3.12], [8.31, 8.63, 5.66], [2.68, 3.38, 9.59], [9.9, 5.67, 0.17], [7.39, 8.71, 11.3], [4.83, 7.3, 8.8], [6.87, 10.79, 8.3], [5.77, 11.95, 4.84], [1.08, 6.95, 10.13]], "O": [[7.4, 11.16, 3.17], [3.92, 7.16, 1.06], [8.31, 10.76, 10.47], [5.62, 2.37, 3.79], [11.11, 11.02, 9.67], [5.54, 4.41, 1.95], [9.59, 8.74, 3.47], [9.88, 1.07, 4.14], [4.88, 4.87, 9.49], [0.62, 2.11, 10.1], [6.24, 6.67, 10.87], [0.13, 10.39, 1.77], [4.84, 11.81, 2.47], [3.56, 1.13, 5.3], [0.15, 6.18, 0.48], [1.78, 1.03, 2.27], [7.06, 4.07, 11.05], [6.29, 4.34, 6.8], [1.54, 5.25, 8.48], [5.85, 9.33, 1.4], [8.37, 3.31, 3.99], [6.99, 7.95, 3.49], [11.86, 10.85, 4.41], [3.05, 3.55, 3.3], [0.8, 5.98, 3.37], [2.68, 1.84, 11.76], [11.23, 4.63, 5.41], [4.19, 9.98, 4.58], [2.98, 9.31, 2.04], [6.83, 10.24, 6.05], [1.5, 8.75, 11.86], [11.43, 8.13, 9.02], [6.3, 7.36, 6.9], [3.32, 7.53, 10.56], [0.43, 2.42, 4.14], [1.86, 3.65, 6.23], [9.6, 11.13, 5.95], [2.99, 7.72, 5.19], [8.69, 8.88, 8.17], [8.19, 6.13, 5.34], [9.24, 7.39, 10.54], [2.37, 7.74, 7.91], [10.11, 5.56, 2.81], [7.36, 1.12, 6.33], [5.53, 5.71, 4.56], [4.21, 2.41, 7.6], [5.86, 9.2, 9.61], [8.52, 3.95, 1.25], [8.98, 1.43, 1.66], [10.53, 11.6, 0.18], [6.08, 0.7, 9.58], [1.89, 10.25, 5.93], [8.52, 9.72, 1.21], [8.22, 6.99, 1.27], [1.27, 11.47, 11.49], [0.84, 3.62, 1.57], [4.77, 2.65, 10.61], [8.81, 3.59, 8.77], [3.73, 5.57, 6.9], [3.24, 0.67, 9.38], [2.14, 4.85, 11.41], [10.93, 5.35, 9.88], [6.41, 1.94, 1.03], [10.1, 3.29, 11.27], [10.95, 8.71, 6.04], [4.62, 11.55, 7.16], [8.9, 0.34, 8.32]], "Te": [[6.36, 11.15, 1.58], [3.46, 9.25, 6.2], [3.24, 0.79, 7.18], [9.73, 11.99, 10.35], [0.89, 1.35, 11.82], [1.68, 5.34, 1.17], [11.2, 6.26, 4.14], [3.43, 8.76, 0.14], [9.75, 2.59, 3.03], [0.16, 3.07, 5.87], [5.42, 5.06, 11.32], [11.59, 10.42, 6.21], [8.04, 2.49, 0.15], [9.76, 7.42, 8.7], [10.55, 3.55, 9.45], [4.55, 0.78, 10.73], [1.99, 6.21, 6.85], [4.89, 2.66, 2.11], [9.19, 0.92, 6.52], [11.94, 10.14, 11.93]]}}, "density": {"method": "The volume that VASP's r²SCAN+rVV10 gave after the learned potential's quench.", "known_error": "It was 4% from the measured density (root mean square) in 45 oxide glasses and dense films.", "g_per_cm3": 5.52}, "thermal_conductivity": {"method": "Calculated by the harmonic theory of Allen and Feldman, in r²SCAN+rVV10 without spin, by our plane-wave PAW DFT code. That relaxed the cell's atoms again at its volume, to 0.003 eV/Å, and found its force constants by perturbation theory, at 500 eV and Γ. They were interpolated to 4×4×4 wavevectors, with the long-ranged forces of the Born charges. A mode's diffusivity sums its couplings to the others by the heat flux, and we gave that sum's delta function a Gaussian's standard deviation of 0.8 meV, which is four spacings of the lower half of the modes. The modes have Bose–Einstein statistics, and the structure is frozen at every temperature. Anharmonicity, the long free paths of sound waves, any electrons' heat and a film's interfaces are left out.", "known_error": "It usually reads low, and it failed its check on films. For about 55 bulk oxide glasses at room temperature, it gave a median 0.8 of the measured value, and 0.65 to 1.1 for eight in ten. About a quarter of those were measured as diffusivities, which we multiplied by our own heat capacities. For 19 oxide and nitride films the median was 0.8 too, but that range was 0.5 to 1.6, and it predicted the changes between one laboratory's films no better than assuming none. In–Zn and In–Ga–Zn oxides read 0.45 to 0.75, and no oxide of Hf or Zr could be checked. Other temperatures are nearly unchecked, and the cold values can be much lower still, as Si₃N₄'s was at 100 K.", "at_300_k_w_per_m_k": 0.49, "along_x_y_and_z_at_300_k_w_per_m_k": [0.468, 0.493, 0.509], "by_temperature_w_per_m_k": {"100 K": 0.306, "150 K": 0.382, "200 K": 0.431, "250 K": 0.466, "300 K": 0.49, "400 K": 0.521, "500 K": 0.538, "600 K": 0.548}}, "dielectric_response": {"method": "Perturbation theory in r²SCAN+rVV10 by our DFT code, on a shifted 2×2×2 mesh, with the ions' part from the harmonic modes at Γ. One soft mode can dominate that part in a cell.", "known_error": "These weren't themselves checked against measurements. In 356 oxide cells both constants were a median 2% above those of a method in VASP, whose static constant erred by about 25% against measured oxides. That one was 1.6 to 1.8 times too high for five of nine films with much La or Zr, and only 0.4 to 0.6 of the four highest measured constants, those of Nb₂O₅, SrTa₂O₆, LaLuO₃ and a bismuth borate.", "electronic_dielectric_constant": 4.02, "static_dielectric_constant": 15.7, "mean_born_charges_e": {"Ge": 3.31, "La": 4.24, "O": -2.13, "Te": 3.68}}, "run_times": ["r²SCAN+rVV10 relaxation, perturbation theory with a field and Allen–Feldman sums in our DFT code (104 atoms): 853 s on 16 vCPUs (AMD EPYC)."]}